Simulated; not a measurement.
{"formula": "Y5Pd2Al", "space_group": "I4/mcm", "property": "electric field gradients and quadrupole couplings", "method": {"name": "r²SCAN", "program": "our DFT code", "known_error": "In our tests on 74 crystals, none a known magnet or with a U, 83 quadrupole couplings lay typically 10% from the measured ones, but small ones can be far off, and in four salts with nearly degenerate d orbitals Fe's Mössbauer splittings were mostly 1.6 to 3 times too large."}, "notes": ["The gradients are for atoms at rest. Vzz is the tensor's principal value of largest size. A coupling is the size of eQVzz/h, for the isotope's tabulated quadrupole moment Q (Stone, IAEA, INDC(NDS)-0833, 2021). A site's number counts its element's sites in the structure's order.", "The gradient at Pd is what is left of large parts that cancel. In our repeats of gradients over 0.3 × 10²¹ V/m² that passed our other checks, our DFT code's and VASP's sizes differed by over a quarter at 3 of 36 sites of Pd and 12 of 55 of Pt.", "The gradients are those of the magnetic state, whose order, uneven filling of the orbitals or slight distortion can give a site a gradient or an asymmetry that the structure's symmetry forbids. Where it makes a site's atoms differ, the largest is given. An NQR line leaves out the hyperfine field of that order, which would split it."], "caution": "Some of these results are doubtful; see the notes after them.", "structure": {"cell": {"a": 7.766, "c": 13.531}, "sites": [["Y", "4c", 0, 0, 0], ["Y", "16l", 0.161, 0.661, 0.1428], ["Pd", "8h", 0.3676, 0.8676, 0], ["Al", "4a", 0, 0, 0.25]], "relaxed_in": "r²SCAN", "starting_structure": "a calculated one from the Alexandria database"}, "values": {"sites": {"Y1": {"Vzz_1e21_V_per_m2": 0.43, "asymmetry": 0.0}, "Y2": {"Vzz_1e21_V_per_m2": 1.62, "asymmetry": 0.51}, "Pd": {"Vzz_1e21_V_per_m2": -6.39, "asymmetry": 0.19, "isotope": "105Pd", "quadrupole_coupling_size_MHz": 102, "highest_NQR_line_MHz": 30.4}, "Al": {"Vzz_1e21_V_per_m2": -0.46, "asymmetry": 0.0, "Vzz_axis": "along c (towards a neighbouring Y)", "isotope": "27Al", "quadrupole_coupling_size_MHz": 1.63, "highest_NQR_line_MHz": 0.489}}}, "ground_state": {"method": "r²SCAN", "program": "our DFT code", "energy_above_hull_meV_per_atom": 21, "magnetic_order": "ferromagnetic"}, "notes_on_the_results": {"notes": ["By Löwdin's projections, Al's p orbital along the axis of Vzz holds 0.96 electrons, and the two across it 0.93 each on average. These counts move charge from anions to cations, so they compare only between sites with like neighbours, and to about 0.03 electron. In our tests an imbalance of under 0.2 electron followed the gradient poorly.", "At Y1, Y2 and Pd, a coarser mesh of k-points may change the gradient by up to a quarter, or by 0.04 × 10²¹ V/m² where it is small.", "The remaining notes are on the crystal's structure and ground state.", "DFT often gives a metal weak moments that the real one lacks, so this one's may not be real."]}, "run_times": {"this_property": ["Our DFT code, r²SCAN single point with electric field gradients, 2 runs (16 atoms, spin-polarised): 38 s (245 k-points) and 60 s (8×8×8 k-mesh) on 16 vCPUs (AMD EPYC).", "Our DFT code, r²SCAN single point (16 atoms, 245 k-points, spin-polarised): 43 s on 16 vCPUs (AMD EPYC).", "Together these used 38 vCPU-minutes."]}}